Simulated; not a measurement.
{"conductor": "Rh (fcc)", "grain_boundary": "asymmetric 22.6° boundary (13 -11 3)/(7 13 -9) (Σ13)", "series": ["Asymmetric high-angle grain boundaries in Rh (fcc)", "The asymmetric 22.6° boundary (13 -11 3)/(7 13 -9) (Σ13) in cubic conductors"], "method_of_the_energies": "Plane-wave PAW DFT in our DFT code, at 0 K, without vibrations or spin–orbit coupling. The periodic cell has 140 atoms, and two boundaries about 16 Å apart, which an inversion makes alike. r²SCAN relaxed its atoms (to 0.015 eV/Å, on a coarser mesh, and without the program's test for saddles) and its third vector. The energies are single points on a mesh of 32 k-points in the whole zone, in a single layer along the normal, with a Gaussian smearing of 0.15 eV extrapolated to none, and with the search for lower electronic states on. Those in PBEsol and RPBE are on r²SCAN's structures, scaled evenly to each method's own bulk volume. The plane waves fade out smoothly around 450 eV in r²SCAN, 450 eV in PBEsol and 450 eV in RPBE. The boundary's energy is the excess over the perfect crystal, on the same k-points in the plane, so that much of their error cancels.", "method_of_the_resistance": "Landauer transmission at zero bias between two semi-infinite perfect crystals, from plane-wave PAW DFT in our DFT code, in r²SCAN, PBEsol and LAK (the meta-GGA of Lebeda, Aschebrock and Kümmel), all on one structure. The junction's potential comes from a slab of 206 atoms, with about 15 Å or more of each crystal, k-points that span 38 Å or more, a Gaussian smearing of 0.1 eV and no search for lower electronic states. Each crystal's potential comes from a bulk run of its own. The plane waves fade out smoothly around 450 eV in r²SCAN, 360 eV in PBEsol and 570 eV in LAK. The conductance per area, G, is averaged over the electrons' energies at 300 K, with the atoms at rest, and is summed over 86 inequivalent k-points in r²SCAN, on a fixed mesh of 14×12. With G₁ and G₂ the perfect crystals' ballistic conductances, the specific resistance is 1/G − (1/G₁ + 1/G₂)/2, a formula that takes the arriving electrons' directions to be randomised. 1 fΩ m² is 10⁻¹⁵ Ω m². The junction is one boundary of the periodic cell, cut midway to the next on each side, and not relaxed again. The program's second, refined self-consistent run was left out.", "structure_found_by": "Learned potentials only proposed the structures. 2 independent searches, and one more from their best, made 2,872 trials on the learned NEP89 and PET-MAD-XS, many with annealing, that varied the grains' slide and the boundary's number of atoms. The learned PET-MAD ranked the best. r²SCAN relaxed 5 candidates, and this is the lowest that ended soundly, as the relaxation's mesh ranked them. No larger repeat was tried, and the search kept the boundary to a layer about 10 Å thick.", "tests": "These tests began from our usual meshes, which have a single layer of k-points along the normal. We tested one randomly drawn high-angle boundary in each of nine conductors, in r²SCAN. Grains about 1.7 times as thick changed the energy by at most 3%. Outside MoSi2, they changed the resistance by 4% in Cu and by under 2% in the rest. In six, 18 Å of each crystal in place of 11, and a finer sum over k-points, each changed the resistance by under 1%. MoSi2's changed by 7% with a longer slab and by 2% with a finer sum. Searches twice as long, from other seeds, changed the energy by at most 1.9% for eight boundaries in elemental metals and eight in compounds, but two of their resistances by 5 and 9%. For one boundary each in CoAl, RhAl, IrAl, NiSi and NiSi2, 22 Å of each crystal in place of 15 changed the resistance by at most 0.4%, though a crystal's potential had strayed by up to 0.5 eV. On 15 ordered grain boundaries in 11 conductors, 25 Å of each crystal in the slab changed the resistance by at most 0.5%. As a second code, SIESTA with TBtrans repeated 21 of our smaller general boundaries and faults in PBEsol, on the same structures and by the same formula. Of those, 9 had guests, and all were drawn at random. Our DFT code's whole resistance differed from SIESTA's by a median 0.9%, and by at most 19%.", "lab_check": "This method missed its lab check. As a share of what measured polycrystals show for each boundary crossed, which is itself uncertain by up to twofold, the median resistance of three to five clean general boundaries was about 110% in Al, 30% in Cu and 30% in Ni. Against less certain measurements it was about 110% in Ag, 50% in Au and 90% in Mo. In Zn the search gave too few boundaries to compare. Earlier studies by this method missed too, as real boundaries in bulk metals resisted more than the calculated ones. These energies haven't been compared with measurements.", "geometry": {"chosen": "At random, from the boundaries with unlike planes on the two sides that fit a small periodic cell, are turned by over 15° and lie over 10° from a symmetric one, leaving out those near Σ3 to Σ11. It stands for a general boundary, but isn't a draw from a real film's.", "lower grain": {"plane": "(13 -11 3)", "along_x": "[-1 -2 -3]"}, "upper grain": {"plane": "(7 13 -9)", "along_x": "[-2 -1 -3]"}, "disorientation_deg": 22.6, "that_smallest_equivalent_rotation's_axis_from_the_boundary's_normal_deg": 41, "sigma": 13, "largest_strain_of_either_grain_in_the_plane_percent": 0.0, "r²SCAN_lattice_constants_A": [3.801, 3.801, 3.801]}, "energy_J_m2": {"r²SCAN": 1.33, "PBEsol": 1.46, "RPBE": 1.19}, "resistance": {"r²SCAN": {"specific_resistance_fOhm_m2": 0.396, "conductance_per_fOhm_m2": 1.199, "perfect_crystal's_ballistic_conductance_per_fOhm_m2": {"lower grain": 2.3, "upper grain": 2.27}, "percent_of_channels_reflected": {"lower grain": 47.9, "upper grain": 47.1}, "percent_that_must_reflect_for_want_of_a_channel_at_the_same_wavevector_of_this_cell": {"lower grain": 4.0, "upper grain": 3.0}, "change_in_the_resistance_on_every_other_k_point_percent": 1.0}, "PBEsol": {"specific_resistance_fOhm_m2": 0.405, "conductance_per_fOhm_m2": 1.183, "perfect_crystal's_ballistic_conductance_per_fOhm_m2": {"lower grain": 2.29, "upper grain": 2.25}, "percent_of_channels_reflected": {"lower grain": 48.3, "upper grain": 47.5}, "percent_that_must_reflect_for_want_of_a_channel_at_the_same_wavevector_of_this_cell": {"lower grain": 4.0, "upper grain": 3.0}, "change_in_the_resistance_on_every_other_k_point_percent": 0.8}, "LAK": {"specific_resistance_fOhm_m2": 0.384, "conductance_per_fOhm_m2": 1.222, "perfect_crystal's_ballistic_conductance_per_fOhm_m2": {"lower grain": 2.32, "upper grain": 2.28}, "percent_of_channels_reflected": {"lower grain": 47.4, "upper grain": 46.5}, "percent_that_must_reflect_for_want_of_a_channel_at_the_same_wavevector_of_this_cell": {"lower grain": 4.0, "upper grain": 2.0}, "change_in_the_resistance_on_every_other_k_point_percent": 0.5}}, "its_range_across_methods_as_percent_of_their_mean": 5.3, "resistivity_that_one_such_boundary_across_a_line_every_10_nm_would_add_uOhm_cm": {"r²SCAN": 3.96, "PBEsol": 4.05, "LAK": 3.84}, "resistance_over_that_of_a_wall_that_scatters_every_electron_at_random": {"r²SCAN": 0.9, "PBEsol": 0.92, "LAK": 0.88}, "copper_by_the_same_methods": {"of": "the same boundary", "specific_resistance_fOhm_m2": {"r²SCAN": 0.182, "PBEsol": 0.183, "LAK": 0.185}, "this_one's_over_that": {"r²SCAN": 2.2, "PBEsol": 2.2, "LAK": 2.1}}, "another_form_of_this_boundary": {"about": "In r²SCAN, the highest form on which one of the searches ended, as the relaxation's mesh ranked them.", "energy_J_m2": 1.33, "specific_resistance_fOhm_m2": 0.39}, "the_boundary": {"about": "In r²SCAN, against the perfect crystal with as many atoms. An atom is disturbed if its dozen or so nearest neighbours lie, as a root mean square, over 0.27 Å from their places on either side.", "repeat's_area_A2": 62.4, "excess_volume_A3_per_A2": 0.28, "disturbed_atoms_per_nm2": 33.6, "thickness_of_their_layer_A": 5.1, "change_in_pairs_within_3.24_A_per_nm2": {"Rh–Rh": -16.0}, "shortest_distances_A": {"Rh–Rh": {"here": 2.39, "in_the_bulk": 2.69}}, "roomiest_hole's_distance_to_its_atoms_A": {"here": 2.21, "in_the_bulk": 1.9}}, "structure": {"repeat_in_the_plane_A": [[7.1103, 0.0, 0.0], [-1.5236, 8.7821, 0.0]], "lower_crystal": {"fills_the_heights_below_A": 0.0, "vectors_A": [[-7.1103, 0.0, 0.0], [1.5236, -8.7821, 0.0], [-1.5236, 2.2029, 0.2198]], "atoms_A": [["Rh", 0.0, 3.29, -0.11]]}, "atoms_between_A": [["Rh", 5.584, 5.494, 0.083], ["Rh", 4.061, 7.701, 0.311], ["Rh", 4.064, 1.12, 0.55], ["Rh", 2.542, 3.321, 0.773], ["Rh", 1.018, 5.523, 0.996], ["Rh", -0.513, 7.722, 1.21], ["Rh", 6.596, 1.141, 1.429], ["Rh", 5.076, 3.346, 1.644], ["Rh", 3.558, 5.554, 1.862], ["Rh", 2.034, 7.763, 2.081], ["Rh", 2.022, 1.181, 2.315], ["Rh", 0.503, 3.374, 2.538], ["Rh", 6.087, 5.569, 2.712], ["Rh", 4.562, 7.771, 2.962], ["Rh", 4.563, 1.201, 3.201], ["Rh", 3.051, 3.42, 3.411], ["Rh", 1.536, 5.621, 3.617], ["Rh", -0.007, 7.815, 3.822], ["Rh", -0.017, 1.228, 4.062], ["Rh", 5.565, 3.416, 4.296], ["Rh", 4.057, 5.629, 4.521], ["Rh", 2.551, 7.85, 4.732], ["Rh", 2.571, 1.304, 4.946], ["Rh", 1.055, 3.48, 5.172], ["Rh", -0.511, 5.655, 5.301], ["Rh", 5.053, 7.859, 5.611], ["Rh", 5.045, 1.279, 5.882], ["Rh", 3.529, 3.489, 6.149], ["Rh", 2.038, 5.69, 6.288], ["Rh", 0.54, 7.917, 6.403], ["Rh", 0.569, 1.335, 6.578], ["Rh", 6.165, 3.523, 6.851], ["Rh", 4.539, 5.704, 7.164], ["Rh", 3.011, 7.874, 7.542], ["Rh", -0.064, 5.911, 7.775], ["Rh", 5.574, 8.2, 8.122], ["Rh", 2.628, 0.824, 8.233], ["Rh", 5.231, 1.549, 8.476], ["Rh", 3.171, 3.323, 8.792], ["Rh", 0.603, 2.517, 8.807], ["Rh", 5.639, 4.171, 9.253], ["Rh", 1.249, 4.921, 9.507], ["Rh", 3.636, 5.879, 9.598], ["Rh", 1.597, 7.541, 9.921], ["Rh", -0.929, 6.679, 10.03], ["Rh", 4.136, 8.397, 10.256], ["Rh", 1.119, 0.451, 10.437], ["Rh", 3.653, 1.322, 10.638], ["Rh", 6.185, 2.162, 10.937], ["Rh", 1.631, 2.98, 11.173], ["Rh", 4.134, 3.874, 11.367], ["Rh", -0.402, 4.693, 11.648], ["Rh", 2.125, 5.587, 11.831], ["Rh", 4.637, 6.415, 12.068], ["Rh", 0.111, 7.279, 12.282], ["Rh", 2.623, 8.137, 12.441], ["Rh", 6.705, 0.199, 12.663], ["Rh", 2.15, 1.039, 12.907], ["Rh", 4.672, 1.905, 13.108], ["Rh", 0.113, 2.734, 13.372], ["Rh", 2.644, 3.599, 13.59], ["Rh", 5.176, 4.45, 13.799], ["Rh", 0.611, 5.297, 14.042], ["Rh", 3.134, 6.157, 14.239], ["Rh", 5.677, 7.004, 14.451], ["Rh", 1.108, 7.85, 14.679], ["Rh", 3.643, 8.707, 14.861], ["Rh", 0.602, 0.767, 15.101], ["Rh", 3.141, 1.623, 15.319], ["Rh", 5.682, 2.481, 15.539]], "upper_crystal": {"fills_the_heights_above_A": 15.662, "vectors_A": [[-7.1103, 0.0, 0.0], [1.5236, -8.7821, 0.0], [2.5394, 0.8518, 0.2198]], "atoms_A": [["Rh", 1.111, 3.331, 15.772]]}}, "run_times": ["r²SCAN relaxation of the bulk, in our DFT code (1 atoms): 8 s on 16 vCPUs (AMD EPYC).", "search for the boundary's low forms, on the learned potentials NEP89, PET-MAD-XS and PET-MAD, 3 runs: 1,841 to 1,857 s each on 32 vCPUs (AMD EPYC).", "r²SCAN relaxation of a form of the boundary, in our DFT code, 5 runs (135 to 142 atoms): 116 to 446 s each on 16 vCPUs (AMD EPYC, AMD EPYC 9R45, Intel Xeon).", "r²SCAN single points of the grains' perfect crystals, in our DFT code, 2 runs (1 atoms): 12 to 23 s each on 16 vCPUs (AMD EPYC 9R45, Intel Xeon).", "r²SCAN single point of the bicrystal, in our DFT code, 2 runs (137 to 140 atoms): 2,109 to 2,456 s each on 32 vCPUs (AMD EPYC 9755, Intel Xeon).", "PBEsol relaxation of the bulk, in our DFT code (1 atoms): 6 s on 16 vCPUs (AMD EPYC).", "PBEsol single point of the bicrystal, in our DFT code (140 atoms): 573 s on 32 vCPUs (AMD EPYC).", "PBEsol single points of the grains' perfect crystals, in our DFT code (1 atoms): 37 s on 16 vCPUs (Intel Xeon).", "RPBE relaxation of the bulk, in our DFT code (1 atoms): 6 s on 16 vCPUs (AMD EPYC).", "RPBE single point of the bicrystal, in our DFT code (140 atoms): 741 s on 32 vCPUs (AMD EPYC).", "RPBE single points of the grains' perfect crystals, in our DFT code (1 atoms): 26 s on 16 vCPUs (AMD EPYC).", "r²SCAN transmission in our DFT code, 2 runs (205 to 206 atoms): 2,030 to 8,732 s each on 32 vCPUs (AMD EPYC, Intel Xeon).", "PBEsol transmission in our DFT code (206 atoms): 1,821 s on 32 vCPUs (AMD EPYC).", "LAK transmission in our DFT code (206 atoms): 12,417 s on 32 vCPUs (AMD EPYC 9755)."]}